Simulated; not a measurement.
{"formula": "Sr3Ca5Te8", "space_group": "R-3m", "property": "effective masses", "method": {"name": "r²SCAN+rVV10 without spin–orbit coupling or phonons, as the bare bands' conductivity masses, averaged over each edge's carriers at 300 K", "program": "The DFT code and BoltzTraP2 26.3.1", "known_error": "In our tests against HSE06 with spin–orbit coupling, r²SCAN's mean masses were 8% off for the electrons of 12 semiconductors and 13% off for the holes of nine, which were mostly too light."}, "notes": ["A carrier's mass is the harmonic mean over directions.", "The distance to the next band is the least at one k-point, among the states within 0.1 eV of the edge.", "Spin–orbit coupling on its heavy atoms can change the masses markedly.", "The remaining notes are on the crystal's structure and ground state.", "The gap in r²SCAN+rVV10 is typically 20 to 30% too narrow, by our tests.", "With spin–orbit coupling a gap in r²SCAN+rVV10 is usually too narrow, so it needn't be nearer the real one than the gap without."], "structure": {"cell": {"a": 9.147, "c": 22.417}, "sites": [["Sr", "9d", 0.5, 0, 0.5], ["Ca", "3a", 0, 0, 0], ["Ca", "3b", 0, 0, 0.5], ["Ca", "9e", 0.5, 0, 0], ["Te", "6c", 0, 0, 0.2543], ["Te", "18h", 0.1638, 0.8362, 0.5862]], "relaxed_in": "r²SCAN+rVV10", "starting_structure": "a calculated one from the Alexandria database"}, "values": {"electron_mass_mₑ": 0.39, "electron_density_of_states_mass_mₑ": 0.74, "effective_density_of_conduction_states_at_300_K_per_cm3": 1.6e+19, "conduction_bottom_at": "Γ", "distance_to_the_next_conduction_band_eV": 0.01, "hole_mass_mₑ": 0.62, "hole_masses_by_direction_mₑ": {"in the ab plane": 0.62, "along c": 0.61}, "hole_density_of_states_mass_mₑ": 1.0, "effective_density_of_valence_states_at_300_K_per_cm3": 2.6e+19, "valence_top_at": "Γ", "distance_to_the_next_valence_band_eV": 0.0}, "ground_state": {"method": "r²SCAN+rVV10", "program": "dft", "energy_above_hull_meV_per_atom": 9, "magnetic_order": "none"}, "run_times": {"this_property": ["r²SCAN+rVV10 single point with band energies, 6 runs (16 atoms, 16 k-points): from 15 s (bands at 19 k-points) to 51 s (bands at 320 k-points) on 16 vCPUs (AMD EPYC), summing to 3.4 min.", "BoltzTraP2, band interpolation and Boltzmann transport (16 atoms, 6 bands, 461 irreducible k-points): 7 s on 4 vCPUs (Intel Xeon).", "Together these used 55 vCPU-minutes."]}}